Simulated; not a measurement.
{"series": "The structure and bands of amorphous In–Ga–Zn oxides in which Zn is 1/5 of the cations", "what_changes": "how much of the rest is Ga, in place of In, and the rate of cooling where the members' names differ in it", "about": "These values are gathered from the members' own records, and the series may have further members that aren't given here. A pair of members is compared in the methods that have both. The methods disagree on it if two put it in opposite orders, each by more than any stated margin, and it's otherwise too close to tell if one is within that margin. Signs are counted likewise. A percentage is null where the mean size is within the margin. Agreement between methods doesn't show that they're right.", "quantities": [{"quantity": "gap, in eV", "methods_and_checks": ["Plane-wave PAW calculations in the DFT code, on periodic amorphous cells of about 72 metal atoms, which a learned potential quenched and r²SCAN relaxed. The other methods are single points there, and the nuclei are at rest. DD-PBE0 has 1/ε∞ of exact exchange, and HISS is a double range-separated hybrid. DD-RSH-CAM has Thomas and Fermi's range here, counting the d shells, which isn't fitted to ε(q) as the published method's is. Each value is from six to eight cells, which the methods share, so they can agree on a difference that is only the cells' scatter. Cells that began to crystallise were dropped, and r²SCAN aged the rest by keeping the lower forms that passing defects set off. Real films are sputtered or grown, and not quenched. The gap is from the highest filled level to the lowest empty one. The former is a localised tail state, so it isn't a Tauc gap. Before any ageing, eight cells of InGaZnO₄ that were three times as large had mean gaps at Γ 11 ± 4% narrower in r²SCAN and 7 ± 2% in HSE06 than eight of this size (with standard errors). So the gap isn't converged in size, probably since a larger cell holds a deeper tail state. Against measured films, r²SCAN's densities of InGaZnO₄, In₂O₃ and Ga₂O₃ were 2.3% off and the peaks of six bond lengths 0.9% (root mean squares), within our bars of 5 and 2%. Ten measured gaps, of eight compositions from In:Ga:Zn 1:0:1 to Ga₂O₃, were compared with the nearest of ours. On average HSE06's were 21% too narrow, which misses our bar of 15%, r²SCAN's 56%, TASK's 25% and those of G₀W₀ on r²SCAN 6%, while HISS's were 8% too wide, DD-PBE0's 9% and DD-RSH-CAM's 34%. A measured gap is an extrapolated onset, which leaves out the tail states that set these. HSE06's changes with composition were off by 18% of the measured changes (0.14 eV), within our bar of 50%. With no bar set, for InGaZnO₄ and Ga₂O₃ the root of DD-PBE0's ε∞ was 3 to 5% under the refractive index at 620 to 980 nm, and that ε∞ with the ions' part was 1 and 10% over the static permittivity. The masses and edges weren't checked."], "members": [{"member": "In:Ga:Zn = 3:1:1, cooled at 10 K/ps", "note": "r²SCAN's standard error over 8 cells is 0.04. The two DD hybrids take 1/ε∞ = 0.26.", "r²SCAN": 1.16, "TASK": 2.07, "HSE06": 2.22, "HISS": 3.12, "DD-PBE0": 3.0, "DD-RSH-CAM": 3.78, "G₀W₀ on r²SCAN": 2.55}, {"member": "In:Ga:Zn = 2:2:1, cooled at 10 K/ps", "note": "r²SCAN's standard error over 8 cells is 0.04. The two DD hybrids take 1/ε∞ = 0.278.", "r²SCAN": 1.39, "TASK": 2.37, "HSE06": 2.51, "HISS": 3.44, "DD-PBE0": 3.48, "DD-RSH-CAM": 4.27, "G₀W₀ on r²SCAN": 2.97}], "agreement": {"margin": 0.1, "all methods": {"on_each_member's_sign": {"agree": 2, "disagree": 0}, "on_each_pair's_order": {"agree": 1, "disagree": 0}}, "TASK against r²SCAN": {"on_each_member's_sign": {"agree": 2, "disagree": 0}, "on_each_pair's_order": {"agree": 1, "disagree": 0}, "mean_difference": 0.945, "mean_absolute_difference_as_percent_of_the_mean_size": 74.1, "mean_absolute_difference_in_changes_between_members_as_percent_of_their_mean_size": 30.4}, "HSE06 against r²SCAN": {"on_each_member's_sign": {"agree": 2, "disagree": 0}, "on_each_pair's_order": {"agree": 1, "disagree": 0}, "mean_difference": 1.09, "mean_absolute_difference_as_percent_of_the_mean_size": 85.5, "mean_absolute_difference_in_changes_between_members_as_percent_of_their_mean_size": 26.1}, "HISS against r²SCAN": {"on_each_member's_sign": {"agree": 2, "disagree": 0}, "on_each_pair's_order": {"agree": 1, "disagree": 0}, "mean_difference": 2.0, "mean_absolute_difference_as_percent_of_the_mean_size": 157.3, "mean_absolute_difference_in_changes_between_members_as_percent_of_their_mean_size": 39.1}, "DD-PBE0 against r²SCAN": {"on_each_member's_sign": {"agree": 2, "disagree": 0}, "on_each_pair's_order": {"agree": 1, "disagree": 0}, "mean_difference": 1.96, "mean_absolute_difference_as_percent_of_the_mean_size": 154.1, "mean_absolute_difference_in_changes_between_members_as_percent_of_their_mean_size": 108.7}, "DD-RSH-CAM against r²SCAN": {"on_each_member's_sign": {"agree": 2, "disagree": 0}, "on_each_pair's_order": {"agree": 1, "disagree": 0}, "mean_difference": 2.75, "mean_absolute_difference_as_percent_of_the_mean_size": 215.7, "mean_absolute_difference_in_changes_between_members_as_percent_of_their_mean_size": 113.0}, "G₀W₀ on r²SCAN against r²SCAN": {"on_each_member's_sign": {"agree": 2, "disagree": 0}, "on_each_pair's_order": {"agree": 1, "disagree": 0}, "mean_difference": 1.49, "mean_absolute_difference_as_percent_of_the_mean_size": 116.5, "mean_absolute_difference_in_changes_between_members_as_percent_of_their_mean_size": 82.6}}}, {"quantity": "valence edge against a reference at the O atoms, in eV", "methods_and_checks": ["Plane-wave PAW calculations in the DFT code, on periodic amorphous cells of about 72 metal atoms, which a learned potential quenched and r²SCAN relaxed. The other methods are single points there, and the nuclei are at rest. DD-PBE0 has 1/ε∞ of exact exchange, and HISS is a double range-separated hybrid. DD-RSH-CAM has Thomas and Fermi's range here, counting the d shells, which isn't fitted to ε(q) as the published method's is. Each value is from six to eight cells, which the methods share, so they can agree on a difference that is only the cells' scatter. Cells that began to crystallise were dropped, and r²SCAN aged the rest by keeping the lower forms that passing defects set off. Real films are sputtered or grown, and not quenched. An edge's zero is the electrostatic potential within 0.5 Å of the O nuclei, less the free atom's, as a mean. It depends on the PAW datasets, so only changes between films in one method mean anything. Those aren't band offsets, since the zero moves with O's neighbours, as a core level does. Before any ageing, eight cells of InGaZnO₄ that were three times as large had mean gaps at Γ 11 ± 4% narrower in r²SCAN and 7 ± 2% in HSE06 than eight of this size (with standard errors). So the gap isn't converged in size, probably since a larger cell holds a deeper tail state."], "members": [{"member": "In:Ga:Zn = 3:1:1, cooled at 10 K/ps", "note": "r²SCAN's standard error over 8 cells is 0.03. The two DD hybrids take 1/ε∞ = 0.26.", "r²SCAN": -10.24, "TASK": -10.74, "HSE06": -11.04, "HISS": -12.05, "DD-PBE0": -11.52, "DD-RSH-CAM": -12.32}, {"member": "In:Ga:Zn = 2:2:1, cooled at 10 K/ps", "note": "r²SCAN's standard error over 8 cells is 0.04. The two DD hybrids take 1/ε∞ = 0.278.", "r²SCAN": -10.16, "TASK": -10.66, "HSE06": -10.99, "HISS": -12.02, "DD-PBE0": -11.61, "DD-RSH-CAM": -12.42}], "agreement": {"margin": 0.09, "all methods": {"on_each_member's_sign": {"agree": 2, "disagree": 0}, "on_each_pair's_order": {"agree": 0, "disagree": 0, "too_close_to_tell": 1}}, "TASK against r²SCAN": {"on_each_member's_sign": {"agree": 2, "disagree": 0}, "on_each_pair's_order": {"agree": 0, "disagree": 0, "too_close_to_tell": 1}, "mean_difference": -0.5, "mean_absolute_difference_as_percent_of_the_mean_size": 4.9, "mean_absolute_difference_in_changes_between_members_as_percent_of_their_mean_size": null}, "HSE06 against r²SCAN": {"on_each_member's_sign": {"agree": 2, "disagree": 0}, "on_each_pair's_order": {"agree": 0, "disagree": 0, "too_close_to_tell": 1}, "mean_difference": -0.815, "mean_absolute_difference_as_percent_of_the_mean_size": 8.0, "mean_absolute_difference_in_changes_between_members_as_percent_of_their_mean_size": null}, "HISS against r²SCAN": {"on_each_member's_sign": {"agree": 2, "disagree": 0}, "on_each_pair's_order": {"agree": 0, "disagree": 0, "too_close_to_tell": 1}, "mean_difference": -1.83, "mean_absolute_difference_as_percent_of_the_mean_size": 18.0, "mean_absolute_difference_in_changes_between_members_as_percent_of_their_mean_size": null}, "DD-PBE0 against r²SCAN": {"on_each_member's_sign": {"agree": 2, "disagree": 0}, "on_each_pair's_order": {"agree": 0, "disagree": 0, "too_close_to_tell": 1}, "mean_difference": -1.36, "mean_absolute_difference_as_percent_of_the_mean_size": 13.4, "mean_absolute_difference_in_changes_between_members_as_percent_of_their_mean_size": null}, "DD-RSH-CAM against r²SCAN": {"on_each_member's_sign": {"agree": 2, "disagree": 0}, "on_each_pair's_order": {"agree": 0, "disagree": 0, "too_close_to_tell": 1}, "mean_difference": -2.17, "mean_absolute_difference_as_percent_of_the_mean_size": 21.3, "mean_absolute_difference_in_changes_between_members_as_percent_of_their_mean_size": null}}}, {"quantity": "conduction edge against a reference at the O atoms, in eV", "methods_and_checks": ["Plane-wave PAW calculations in the DFT code, on periodic amorphous cells of about 72 metal atoms, which a learned potential quenched and r²SCAN relaxed. The other methods are single points there, and the nuclei are at rest. DD-PBE0 has 1/ε∞ of exact exchange, and HISS is a double range-separated hybrid. DD-RSH-CAM has Thomas and Fermi's range here, counting the d shells, which isn't fitted to ε(q) as the published method's is. Each value is from six to eight cells, which the methods share, so they can agree on a difference that is only the cells' scatter. Cells that began to crystallise were dropped, and r²SCAN aged the rest by keeping the lower forms that passing defects set off. Real films are sputtered or grown, and not quenched. An edge's zero is the electrostatic potential within 0.5 Å of the O nuclei, less the free atom's, as a mean. It depends on the PAW datasets, so only changes between films in one method mean anything. Those aren't band offsets, since the zero moves with O's neighbours, as a core level does."], "members": [{"member": "In:Ga:Zn = 3:1:1, cooled at 10 K/ps", "note": "r²SCAN's standard error over 8 cells is 0.01. The two DD hybrids take 1/ε∞ = 0.26.", "r²SCAN": -9.08, "TASK": -8.67, "HSE06": -8.82, "HISS": -8.93, "DD-PBE0": -8.51, "DD-RSH-CAM": -8.54}, {"member": "In:Ga:Zn = 2:2:1, cooled at 10 K/ps", "note": "r²SCAN's standard error over 8 cells is 0.01. The two DD hybrids take 1/ε∞ = 0.278.", "r²SCAN": -8.77, "TASK": -8.29, "HSE06": -8.48, "HISS": -8.58, "DD-PBE0": -8.13, "DD-RSH-CAM": -8.15}], "agreement": {"margin": 0.03, "all methods": {"on_each_member's_sign": {"agree": 2, "disagree": 0}, "on_each_pair's_order": {"agree": 1, "disagree": 0}}, "TASK against r²SCAN": {"on_each_member's_sign": {"agree": 2, "disagree": 0}, "on_each_pair's_order": {"agree": 1, "disagree": 0}, "mean_difference": 0.445, "mean_absolute_difference_as_percent_of_the_mean_size": 5.0, "mean_absolute_difference_in_changes_between_members_as_percent_of_their_mean_size": 22.6}, "HSE06 against r²SCAN": {"on_each_member's_sign": {"agree": 2, "disagree": 0}, "on_each_pair's_order": {"agree": 1, "disagree": 0}, "mean_difference": 0.275, "mean_absolute_difference_as_percent_of_the_mean_size": 3.1, "mean_absolute_difference_in_changes_between_members_as_percent_of_their_mean_size": 9.7}, "HISS against r²SCAN": {"on_each_member's_sign": {"agree": 2, "disagree": 0}, "on_each_pair's_order": {"agree": 1, "disagree": 0}, "mean_difference": 0.17, "mean_absolute_difference_as_percent_of_the_mean_size": 1.9, "mean_absolute_difference_in_changes_between_members_as_percent_of_their_mean_size": 12.9}, "DD-PBE0 against r²SCAN": {"on_each_member's_sign": {"agree": 2, "disagree": 0}, "on_each_pair's_order": {"agree": 1, "disagree": 0}, "mean_difference": 0.605, "mean_absolute_difference_as_percent_of_the_mean_size": 6.8, "mean_absolute_difference_in_changes_between_members_as_percent_of_their_mean_size": 22.6}, "DD-RSH-CAM against r²SCAN": {"on_each_member's_sign": {"agree": 2, "disagree": 0}, "on_each_pair's_order": {"agree": 1, "disagree": 0}, "mean_difference": 0.58, "mean_absolute_difference_as_percent_of_the_mean_size": 6.5, "mean_absolute_difference_in_changes_between_members_as_percent_of_their_mean_size": 25.8}}}, {"quantity": "electron's effective mass, in m₀", "methods_and_checks": ["Plane-wave PAW calculations in the DFT code, on periodic amorphous cells of about 72 metal atoms, which a learned potential quenched and r²SCAN relaxed. The other methods are single points there, and the nuclei are at rest. Each value is from six to eight cells, which the methods share, so they can agree on a difference that is only the cells' scatter. Cells that began to crystallise were dropped, and r²SCAN aged the rest by keeping the lower forms that passing defects set off. Real films are sputtered or grown, and not quenched. The mass is the mean of three at the conduction band's minimum, with no carriers."], "members": [{"member": "In:Ga:Zn = 3:1:1, cooled at 10 K/ps", "note": "r²SCAN's standard error over 8 cells is 0.002.", "r²SCAN": 0.213, "TASK": 0.266, "HSE06": 0.238}, {"member": "In:Ga:Zn = 2:2:1, cooled at 10 K/ps", "note": "r²SCAN's standard error over 8 cells is 0.002.", "r²SCAN": 0.238, "TASK": 0.294, "HSE06": 0.262}], "agreement": {"margin": 0.004, "all methods": {"on_each_member's_sign": {"agree": 2, "disagree": 0}, "on_each_pair's_order": {"agree": 1, "disagree": 0}}, "TASK against r²SCAN": {"on_each_member's_sign": {"agree": 2, "disagree": 0}, "on_each_pair's_order": {"agree": 1, "disagree": 0}, "mean_difference": 0.0545, "mean_absolute_difference_as_percent_of_the_mean_size": 24.2, "mean_absolute_difference_in_changes_between_members_as_percent_of_their_mean_size": 12.0}, "HSE06 against r²SCAN": {"on_each_member's_sign": {"agree": 2, "disagree": 0}, "on_each_pair's_order": {"agree": 1, "disagree": 0}, "mean_difference": 0.0245, "mean_absolute_difference_as_percent_of_the_mean_size": 10.9, "mean_absolute_difference_in_changes_between_members_as_percent_of_their_mean_size": 4.0}}}, {"quantity": "optical permittivity ε∞", "methods_and_checks": ["Plane-wave PAW calculations in the DFT code, on periodic amorphous cells of about 72 metal atoms, which a learned potential quenched and r²SCAN relaxed. The other methods are single points there, and the nuclei are at rest. Each value is from six to eight cells, which the methods share, so they can agree on a difference that is only the cells' scatter. Cells that began to crystallise were dropped, and r²SCAN aged the rest by keeping the lower forms that passing defects set off. Real films are sputtered or grown, and not quenched. DD-PBE0's share of exact exchange is here 1.11 over r²SCAN's ε∞ of the cell."], "members": [{"member": "In:Ga:Zn = 3:1:1, cooled at 10 K/ps", "note": "r²SCAN's standard error over 8 cells is 0.02.", "r²SCAN": 4.26, "DD-PBE0": 3.85}, {"member": "In:Ga:Zn = 2:2:1, cooled at 10 K/ps", "note": "r²SCAN's standard error over 8 cells is 0.03.", "r²SCAN": 3.99, "DD-PBE0": 3.6}], "agreement": {"margin": 0.05, "DD-PBE0 against r²SCAN": {"on_each_member's_sign": {"agree": 2, "disagree": 0}, "on_each_pair's_order": {"agree": 1, "disagree": 0}, "mean_difference": -0.4, "mean_absolute_difference_as_percent_of_the_mean_size": 9.7, "mean_absolute_difference_in_changes_between_members_as_percent_of_their_mean_size": 7.4}}}, {"quantity": "ions' part of the static permittivity", "methods_and_checks": ["Plane-wave PAW calculations in the DFT code, on periodic amorphous cells of about 72 metal atoms, which a learned potential quenched and r²SCAN relaxed. The other methods are single points there, and the nuclei are at rest. Each value is from six to eight cells, which the methods share, so they can agree on a difference that is only the cells' scatter. Cells that began to crystallise were dropped, and r²SCAN aged the rest by keeping the lower forms that passing defects set off. Real films are sputtered or grown, and not quenched. The ions' part is harmonic and at fixed strain, and one soft mode can raise it greatly, so a film's is its cells' median."], "members": [{"member": "In:Ga:Zn = 3:1:1, cooled at 10 K/ps", "note": "r²SCAN's standard error over 8 cells is 0.3.", "r²SCAN": 10.1}, {"member": "In:Ga:Zn = 2:2:1, cooled at 10 K/ps", "note": "r²SCAN's standard error over 8 cells is 0.4.", "r²SCAN": 8.9}]}, {"quantity": "density, in g/cm³", "methods_and_checks": ["Plane-wave PAW calculations in the DFT code, on periodic amorphous cells of about 72 metal atoms, which a learned potential quenched and r²SCAN relaxed. The other methods are single points there, and the nuclei are at rest. Each value is from six to eight cells, which the methods share, so they can agree on a difference that is only the cells' scatter. Cells that began to crystallise were dropped, and r²SCAN aged the rest by keeping the lower forms that passing defects set off. Real films are sputtered or grown, and not quenched."], "members": [{"member": "In:Ga:Zn = 3:1:1, cooled at 10 K/ps", "note": "r²SCAN's standard error over 8 cells is 0.03.", "r²SCAN": 6.27}, {"member": "In:Ga:Zn = 2:2:1, cooled at 10 K/ps", "note": "r²SCAN's standard error over 8 cells is 0.04.", "r²SCAN": 5.88}]}, {"quantity": "mean In–O bond, in Å", "methods_and_checks": ["Plane-wave PAW calculations in the DFT code, on periodic amorphous cells of about 72 metal atoms, which a learned potential quenched and r²SCAN relaxed. The other methods are single points there, and the nuclei are at rest. Each value is from six to eight cells, which the methods share, so they can agree on a difference that is only the cells' scatter. Cells that began to crystallise were dropped, and r²SCAN aged the rest by keeping the lower forms that passing defects set off. Real films are sputtered or grown, and not quenched. A metal atom is bonded to each O within 2.65 Å for In, 2.4 for Ga and 2.5 for Zn."], "members": [{"member": "In:Ga:Zn = 3:1:1, cooled at 10 K/ps", "note": "r²SCAN's standard error over 8 cells is 0.002.", "r²SCAN": 2.182}, {"member": "In:Ga:Zn = 2:2:1, cooled at 10 K/ps", "note": "r²SCAN's standard error over 8 cells is 0.004.", "r²SCAN": 2.181}]}, {"quantity": "mean Ga–O bond, in Å", "methods_and_checks": ["Plane-wave PAW calculations in the DFT code, on periodic amorphous cells of about 72 metal atoms, which a learned potential quenched and r²SCAN relaxed. The other methods are single points there, and the nuclei are at rest. Each value is from six to eight cells, which the methods share, so they can agree on a difference that is only the cells' scatter. Cells that began to crystallise were dropped, and r²SCAN aged the rest by keeping the lower forms that passing defects set off. Real films are sputtered or grown, and not quenched. A metal atom is bonded to each O within 2.65 Å for In, 2.4 for Ga and 2.5 for Zn."], "members": [{"member": "In:Ga:Zn = 3:1:1, cooled at 10 K/ps", "note": "r²SCAN's standard error over 8 cells is 0.007.", "r²SCAN": 1.9}, {"member": "In:Ga:Zn = 2:2:1, cooled at 10 K/ps", "note": "r²SCAN's standard error over 8 cells is 0.005.", "r²SCAN": 1.888}]}, {"quantity": "mean Zn–O bond, in Å", "methods_and_checks": ["Plane-wave PAW calculations in the DFT code, on periodic amorphous cells of about 72 metal atoms, which a learned potential quenched and r²SCAN relaxed. The other methods are single points there, and the nuclei are at rest. Each value is from six to eight cells, which the methods share, so they can agree on a difference that is only the cells' scatter. Cells that began to crystallise were dropped, and r²SCAN aged the rest by keeping the lower forms that passing defects set off. Real films are sputtered or grown, and not quenched. A metal atom is bonded to each O within 2.65 Å for In, 2.4 for Ga and 2.5 for Zn."], "members": [{"member": "In:Ga:Zn = 3:1:1, cooled at 10 K/ps", "note": "r²SCAN's standard error over 8 cells is 0.007.", "r²SCAN": 2.007}, {"member": "In:Ga:Zn = 2:2:1, cooled at 10 K/ps", "note": "r²SCAN's standard error over 8 cells is 0.006.", "r²SCAN": 2.015}]}, {"quantity": "mean number of bonds of In", "methods_and_checks": ["Plane-wave PAW calculations in the DFT code, on periodic amorphous cells of about 72 metal atoms, which a learned potential quenched and r²SCAN relaxed. The other methods are single points there, and the nuclei are at rest. Each value is from six to eight cells, which the methods share, so they can agree on a difference that is only the cells' scatter. Cells that began to crystallise were dropped, and r²SCAN aged the rest by keeping the lower forms that passing defects set off. Real films are sputtered or grown, and not quenched. A metal atom is bonded to each O within 2.65 Å for In, 2.4 for Ga and 2.5 for Zn."], "members": [{"member": "In:Ga:Zn = 3:1:1, cooled at 10 K/ps", "note": "r²SCAN's standard error over 8 cells is 0.02.", "r²SCAN": 5.52}, {"member": "In:Ga:Zn = 2:2:1, cooled at 10 K/ps", "note": "r²SCAN's standard error over 8 cells is 0.05.", "r²SCAN": 5.48}]}, {"quantity": "mean number of bonds of Ga", "methods_and_checks": ["Plane-wave PAW calculations in the DFT code, on periodic amorphous cells of about 72 metal atoms, which a learned potential quenched and r²SCAN relaxed. The other methods are single points there, and the nuclei are at rest. Each value is from six to eight cells, which the methods share, so they can agree on a difference that is only the cells' scatter. Cells that began to crystallise were dropped, and r²SCAN aged the rest by keeping the lower forms that passing defects set off. Real films are sputtered or grown, and not quenched. A metal atom is bonded to each O within 2.65 Å for In, 2.4 for Ga and 2.5 for Zn."], "members": [{"member": "In:Ga:Zn = 3:1:1, cooled at 10 K/ps", "note": "r²SCAN's standard error over 8 cells is 0.07.", "r²SCAN": 4.41}, {"member": "In:Ga:Zn = 2:2:1, cooled at 10 K/ps", "note": "r²SCAN's standard error over 8 cells is 0.04.", "r²SCAN": 4.32}]}, {"quantity": "mean number of bonds of Zn", "methods_and_checks": ["Plane-wave PAW calculations in the DFT code, on periodic amorphous cells of about 72 metal atoms, which a learned potential quenched and r²SCAN relaxed. The other methods are single points there, and the nuclei are at rest. Each value is from six to eight cells, which the methods share, so they can agree on a difference that is only the cells' scatter. Cells that began to crystallise were dropped, and r²SCAN aged the rest by keeping the lower forms that passing defects set off. Real films are sputtered or grown, and not quenched. A metal atom is bonded to each O within 2.65 Å for In, 2.4 for Ga and 2.5 for Zn."], "members": [{"member": "In:Ga:Zn = 3:1:1, cooled at 10 K/ps", "note": "r²SCAN's standard error over 8 cells is 0.06.", "r²SCAN": 4.17}, {"member": "In:Ga:Zn = 2:2:1, cooled at 10 K/ps", "note": "r²SCAN's standard error over 8 cells is 0.05.", "r²SCAN": 4.25}]}, {"quantity": "mean number of bonds of O", "methods_and_checks": ["Plane-wave PAW calculations in the DFT code, on periodic amorphous cells of about 72 metal atoms, which a learned potential quenched and r²SCAN relaxed. The other methods are single points there, and the nuclei are at rest. Each value is from six to eight cells, which the methods share, so they can agree on a difference that is only the cells' scatter. Cells that began to crystallise were dropped, and r²SCAN aged the rest by keeping the lower forms that passing defects set off. Real films are sputtered or grown, and not quenched. A metal atom is bonded to each O within 2.65 Å for In, 2.4 for Ga and 2.5 for Zn."], "members": [{"member": "In:Ga:Zn = 3:1:1, cooled at 10 K/ps", "note": "r²SCAN's standard error over 8 cells is 0.02.", "r²SCAN": 3.59}, {"member": "In:Ga:Zn = 2:2:1, cooled at 10 K/ps", "note": "r²SCAN's standard error over 8 cells is 0.02.", "r²SCAN": 3.41}]}]}